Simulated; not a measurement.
{"formula": "InPSe2S2", "space_group": "C2", "property": "surface energy and band edges", "of": {"face": "(1 0 -1)", "termination": "half a plane of Se, with S at 0.38 Å beneath it as cut"}, "method": {"name": "r²SCAN+rVV10 on a slab, with HSE06 for the band edges that are marked so", "program": "dft", "known_error": "In our tests on ten faces, ionisation energies were on average 0.4 eV off in HSE06 and 0.8 in r²SCAN, and up to 1.1 and 1.7 too low (MgO), and seven faces' affinities 0.3 and 0.4 eV off on average, and up to 0.9 and 1.2; the surface energy is untested."}, "notes": ["The cut leaves half of one plane on each side, and a face that ends in a whole plane can have very different values.", "The cut breaks 3.7 In–S (2.52 Å) bonds per nm², for the two new faces together.", "The slab is bare and stoichiometric. A learned potential (PET-OMat) chose its cut and starting positions, from which r²SCAN+rVV10 relaxed it, with its middle held. A reconstruction may have been missed.", "The remaining notes are on the crystal's structure and ground state.", "The gap in r²SCAN+rVV10 is typically 20 to 30% too narrow, by our tests."], "caution": "Some of these results are doubtful; see the notes after them.", "structure": {"cell": {"a": 8.134, "b": 9.265, "c": 5.73, "beta": 133.88}, "sites": [["In", "2a", 0, 0, 0], ["P", "2b", 0, 0.2454, 0.5], ["Se", "4c", 0.1996, 0.3735, 0.4427], ["S", "4c", 0.2303, 0.1308, 0.9217]], "relaxed_in": "r²SCAN+rVV10", "starting_structure": "a calculated one from the Open Quantum Materials Database", "slab": {"atoms": 42, "thickness_A": 20.1, "surface_cell": {"a": 5.86, "b": 9.26, "gamma": 90.0}}}, "values": {"surface_energy_J_per_m2": 0.41, "ionisation_energy_eV": 6.33, "electron_affinity_eV": 4.23, "ionisation_energy_hse06_eV": 6.7, "electron_affinity_hse06_eV": 3.96, "gap_at_face_eV": 2.1, "tensile_surface_stress_averaged_over_directions_N_per_m": 0.2, "outer_atoms_move_out_from_slab_middle_A": {"Se": 0.03}}, "ground_state": {"method": "r²SCAN+rVV10", "program": "dft", "energy_above_hull_meV_per_atom": 26, "magnetic_order": "none"}, "notes_on_the_results": {"notes": ["Relaxing moves In atoms by up to 1.1 Å, so the values are of a face that has rearranged, and may no longer end as it was cut."]}, "run_times": {"this_property": ["The learned potential PET-OMat, first guess at the structure, which DFT may not use (6 atoms): 18 s on 4 vCPUs (Intel Xeon).", "The learned potential PET-OMat, screening and relaxations of candidate slabs, 4 runs (at most 128 atoms): from 38 s (1 face) to 4.3 min (12 faces) on 16 vCPUs, summing to 6.6 min.", "r²SCAN+rVV10 relaxation in a fixed cell, 4 runs (6 k-points, cell with vacuum): from 28 s (42 atoms, 7 steps) to 32 s (30 atoms, 8 steps) on 16 vCPUs (AMD EPYC), summing to 2.0 min.", "r²SCAN+rVV10 single point, 13 runs: from 16 s (30 atoms, 12 k-points, cell with vacuum) to 3.5 min (60 atoms, 54 k-points, cell with vacuum) on 16 vCPUs (AMD EPYC), summing to 13 min.", "r²SCAN+rVV10 single point, 7 runs: from 10 s (6 atoms, 108 k-points) to 37 s (30 atoms, 6 k-points, cell with vacuum) on 4 vCPUs (AMD EPYC), summing to 2.1 min.", "r²SCAN+rVV10 single point with band energies, 2 runs (42 atoms, 12 k-points, bands at 18 k-points, cell with vacuum): 47 s each on 16 vCPUs (AMD EPYC).", "r²SCAN+rVV10 single point with band energies, 2 runs (6 atoms, bands at 1 k-point): 8 s (60 k-points) and 9 s (48 k-points) on 4 vCPUs (AMD EPYC).", "HSE06 single point with band energies (6 atoms, 60 k-points, bands at 4 k-points): 11 s on 16 vCPUs (AMD EPYC).", "HSE06 single point, 2 runs (30 atoms, 6 k-points, cell with vacuum): 61 to 79 s each on 16 vCPUs (AMD EPYC).", "Together these used 7.0 vCPU-hours.", "These runs were for 5 cuts of its faces together."]}}